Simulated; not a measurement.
{"property": "core-level binding energies and their shifts (XPS)", "surface": "Mo(110), with half a layer of O in threefold hollows (2×1)", "species": "tBuCOOH (pivalic acid), adsorbed whole. 1 of its O is bonded to 2 Mo of the surface. It donates 1 hydrogen bond.", "structure_from": "r²SCAN+rVV10 in our DFT code relaxed it, after a search with a learned potential. It's the lowest structure found in which the adsorbate stays whole, and its reactions, which may lead lower, weren't searched for. In that functional it lies at -1.63 eV from the clean slab and the free adsorbate.", "series": ["Core levels after adsorption of the carboxylic acids, RCOOH, on Mo(110), with half a layer of O in threefold hollows (2×1), changing the group R", "Core levels after adsorption of tBuCOOH on the metals, nitrides and oxides that meet in selective deposition, changing the surface"], "slab": "The slab was cut from the bulk crystal, with 4 atomic layers. The lowest 2 are held at the bulk's places. Here its cell has 64 Mo, 10 O, 5 C and 10 H in all, on 1.12 nm², which makes 0.89 of the added species per nm². The pattern of O is borrowed from W(110).", "definition": "A binding energy is the energy that takes one electron out of that atom's core shell, with the other electrons relaxed and the nuclei held, as in the main line of an X-ray photoelectron spectrum (XPS). It counts from the Fermi level. For a shift from a gas, the clean face's work function is added. A shift is this line less the other, so that a positive one is a higher binding energy. Its initial-state part is the change in the depth of the shell's Kohn–Sham level without a hole, and its final-state part is the rest, which is negative where the hole is better screened. Satellites, multiplets and vibrations are left out.", "method": "Plane-wave PAW DFT in VASP 6.6.1, in r²SCAN, RPBE and PBEsol, all on that one structure, with a cutoff of 450 eV, real-space projectors, Gaussian smearing of 0.15 eV, a Γ-centred 3×3 mesh, and the Coulomb kernel cut off across the vacuum. The PAW files are Mo_sv, O, C and H. Each energy is the difference of two self-consistent total energies, with and without the hole (ΔSCF). The hole is spherical and has no spin, and the rest of the core is frozen. The runs have no spin. The electron goes to the Fermi level. Our own classical correction, for a charge and its mirror image with the calculated dipole, takes out the repulsion of the hole's periodic images. Charges are Bader's, from critic2, and count the hole's own. They're only a rough guide to a shift, since a hole makes its atom's basin swell, and the border between two atoms of one element moves easily. So a species' gain of Bader electrons overstates what the hole draws from the slab, most of all where its atom is bonded to the surface. A bond here is a distance within about 0.4 Å of the sum of two covalent radii.", "scale": "The calculation gives only differences, so each functional is made to match one measured line of each element, which no shift depends on: O 1s at 539.9 eV in H2O gas (as given by Ozaki et al., 2016); C 1s at 290.84 eV in CH4 gas (as given by Wang and Chong, 2025); Mo 3d5/2 at 227.9 eV from the Fermi level in molybdenum (as given by the X-Ray Data Booklet).", "known_errors": "Our lab check was on faces of metals, clean and with atoms or small molecules. r²SCAN missed 19 measured shifts of the substrate's own top atoms by 0.07 eV on average, or 20% of their mean size (RPBE by 0.06 eV and PBEsol by 0.06 eV), and by 0.1 at most, and had the right sign in 15 of the 15 of 0.2 eV or more. It missed 34 binding energies by 0.20 eV on average, or 0.05% (RPBE by 0.26 eV and PBEsol by 0.27 eV), and by 0.7 at most. In a change of those from one species or surface to another it missed by 0.29 eV, or 23% of the changes' mean size. That met our own marks. It had no case like this one, with such a species on this sort of substrate, so these values' errors may be larger. On the molecules by which we chose the PAW files, r²SCAN's shifts differed on average from those of all-electron PySCF, whose whole core relaxes, by 0.03 eV for O (2%; 8 molecules; 0.05 eV in the final-state part alone), 0.05 eV for C (1%; 10 molecules; 0.03 eV in the final-state part alone) and 0.17 eV for Mo (3%; 4 molecules; 0.04 eV in the final-state part alone). In tests on Al, Cu or Ru, a line moved by 0.02 eV on average and 0.07 at most with the holes twice as far apart, at the same coverage (6 holes, in PBEsol); by 0.01 eV on average and 0.02 at most with a finer k-mesh (6 holes, in PBEsol); by 0.04 eV on average and 0.14 at most with a cutoff of 600 eV and exact projectors (6 holes, in r²SCAN). At the top of a tall species the holes' distance moved one by 0.11 eV. No thicker slab of a metal was tested. No shift of a surface species from a free molecule was checked against measurements, and such a one also has the error of the face's vacuum level. The lines are for this coverage, and include the field of the species in the other cells. In three PBEsol tests outside metals, a quarter of the coverage moved a line by 0.14 to 0.37 eV, or 14 to 27% of the species' change to the vacuum level. A line also depends on its structure: bonds 0.02 Å shorter moved one molecule's Hf 4f by 0.22 eV.", "substrate": {"about": "Its own lines are of a hole in a supercell of 64 atoms of the bulk crystal, at the slab's calculated lattice. The scales' crystals have lattices of their own, so even a pure metal's line can differ a little from the one that sets its scale.", "binding_energy_eV": {"Mo 3d5/2": {"r²SCAN": 227.9, "RPBE": 227.9, "PBEsol": 227.9}}, "clean_face's_work_function_eV": {"r²SCAN": 5.09, "RPBE": 4.9, "PBEsol": 5.16}, "work_function_with_the_species_in_r²SCAN_eV": 4.17}, "lines": [{"line": "O 1s", "atom": "O1", "which_is": "O in tBuCOOH, bonded to C, and to 2 Mo of the surface", "atoms_like_it_with_itself": 1, "bond_lengths_ang": {"C": [1.27], "surface Mo": [2.22, 2.4]}, "height_over_the_clean_face's_outermost_heavy_atom_ang": 0.8, "binding_energy_eV": {"r²SCAN": 532.68, "RPBE": 532.55, "PBEsol": 532.7}, "shifts": [{"from": "free tBuCOOH's O bonded to C", "eV": {"r²SCAN": -0.06, "RPBE": -0.27, "PBEsol": -0.05}, "initial-state_part_in_r²SCAN_eV": 2.81, "final-state_part_in_r²SCAN_eV": -2.87}], "in_r²SCAN": {"bader_charge_without_and_with_the_hole_e": [-1.26, -0.78], "species'_gain_of_bader_electrons_with_the_hole": 0.53, "correction_for_the_hole's_images_already_included_eV": -0.02}}, {"line": "C 1s", "atom": "C2", "which_is": "C in tBuCOOH, bonded to 2 O and C", "atoms_like_it_with_itself": 1, "bond_lengths_ang": {"O": [1.27, 1.29], "C": [1.51]}, "height_over_the_clean_face's_outermost_heavy_atom_ang": 2.0, "binding_energy_eV": {"r²SCAN": 287.52, "RPBE": 287.3, "PBEsol": 287.45}, "shifts": [{"from": "free tBuCOOH's C bonded to 2 O and C", "eV": {"r²SCAN": -1.97, "RPBE": -2.09, "PBEsol": -1.9}, "initial-state_part_in_r²SCAN_eV": 2.07, "final-state_part_in_r²SCAN_eV": -4.04}], "in_r²SCAN": {"bader_charge_without_and_with_the_hole_e": [1.52, 0.34], "species'_gain_of_bader_electrons_with_the_hole": 0.97, "correction_for_the_hole's_images_already_included_eV": 0.0}}, {"line": "O 1s", "atom": "O3", "which_is": "O in tBuCOOH, bonded to H and C", "atoms_like_it_with_itself": 1, "bond_lengths_ang": {"H": [1.04], "C": [1.29]}, "hydrogen_bonds": ["donated to O, 1.45 Å from the H"], "height_over_the_clean_face's_outermost_heavy_atom_ang": 2.3, "binding_energy_eV": {"r²SCAN": 533.23, "RPBE": 533.13, "PBEsol": 533.17}, "shifts": [{"from": "free tBuCOOH's O bonded to H and C", "eV": {"r²SCAN": -1.49, "RPBE": -1.65, "PBEsol": -1.5}, "initial-state_part_in_r²SCAN_eV": 1.24, "final-state_part_in_r²SCAN_eV": -2.73}], "in_r²SCAN": {"bader_charge_without_and_with_the_hole_e": [-1.22, -0.74], "species'_gain_of_bader_electrons_with_the_hole": 0.59, "correction_for_the_hole's_images_already_included_eV": -0.04}}, {"line": "C 1s", "atom": "C4", "which_is": "C in tBuCOOH, bonded to 3 H and C", "atoms_like_it_with_itself": 3, "bond_lengths_ang": {"H": [1.09, 1.09, 1.09], "C": [1.53]}, "height_over_the_clean_face's_outermost_heavy_atom_ang": 4.4, "doubt": "With a hole in every cell the work function is under 2 eV, so the species probably draws too many electrons. In one such test, putting the holes twice as far apart cut those by 30%, and the line by 0.11 eV. The hole draws much of an electron from the slab, although it lies over 4 Å above the surface. That state may be weak in a spectrum, whose main line would then lie higher.", "binding_energy_eV": {"r²SCAN": 285.62, "RPBE": 285.62, "PBEsol": 285.53}, "shifts": [{"from": "free tBuCOOH's C bonded to 3 H and C", "eV": {"r²SCAN": 0.03, "RPBE": -0.11, "PBEsol": -0.02}, "initial-state_part_in_r²SCAN_eV": 0.91, "final-state_part_in_r²SCAN_eV": -0.88}], "in_r²SCAN": {"bader_charge_without_and_with_the_hole_e": [0.0, -1.12], "species'_gain_of_bader_electrons_with_the_hole": 0.47, "range_of_the_like_atoms'_initial-state_shifts_from_this_one_eV": [-0.2, 0.12], "correction_for_the_hole's_images_already_included_eV": -0.29}}, {"line": "C 1s", "atom": "C5", "which_is": "C in tBuCOOH, bonded to 4 C", "atoms_like_it_with_itself": 1, "bond_lengths_ang": {"C": [1.51, 1.53, 1.53, 1.54]}, "height_over_the_clean_face's_outermost_heavy_atom_ang": 3.1, "doubt": "With a hole in every cell the work function is under 2 eV, so the species probably draws too many electrons. In one such test, putting the holes twice as far apart cut those by 30%, and the line by 0.11 eV.", "binding_energy_eV": {"r²SCAN": 285.87, "RPBE": 285.9, "PBEsol": 285.9}, "shifts": [{"from": "free tBuCOOH's C bonded to 4 C", "eV": {"r²SCAN": -0.33, "RPBE": -0.43, "PBEsol": -0.36}, "initial-state_part_in_r²SCAN_eV": 1.22, "final-state_part_in_r²SCAN_eV": -1.55}], "in_r²SCAN": {"bader_charge_without_and_with_the_hole_e": [0.12, -0.98], "species'_gain_of_bader_electrons_with_the_hole": 0.41, "correction_for_the_hole's_images_already_included_eV": -0.24}}, {"line": "Mo 3d5/2", "atom": "Mo6", "which_is": "surface Mo bonded to O and 10 Mo, and to O of the species", "atoms_like_it_with_itself": 1, "bond_lengths_ang": {"O": [2.11], "Mo": "2.60 to 3.20", "species O": [2.22]}, "height_over_the_clean_face's_outermost_heavy_atom_ang": -1.1, "binding_energy_eV": {"r²SCAN": 228.2, "RPBE": 228.15, "PBEsol": 228.15}, "shifts": [{"from": "the substrate's own line", "eV": {"r²SCAN": 0.3, "RPBE": 0.25, "PBEsol": 0.26}, "initial-state_part_in_r²SCAN_eV": 0.44, "final-state_part_in_r²SCAN_eV": -0.14}], "in_r²SCAN": {"bader_charge_without_and_with_the_hole_e": [0.52, 0.09], "correction_for_the_hole's_images_already_included_eV": 0.0}}, {"line": "Mo 3d5/2", "atom": "Mo7", "which_is": "surface Mo bonded to 2 O and 10 Mo, and to O of the species", "atoms_like_it_with_itself": 1, "bond_lengths_ang": {"O": [2.04, 2.07], "Mo": "2.60 to 3.19", "species O": [2.4]}, "height_over_the_clean_face's_outermost_heavy_atom_ang": -1.1, "binding_energy_eV": {"r²SCAN": 228.39, "RPBE": 228.34, "PBEsol": 228.34}, "shifts": [{"from": "the substrate's own line", "eV": {"r²SCAN": 0.5, "RPBE": 0.44, "PBEsol": 0.45}, "initial-state_part_in_r²SCAN_eV": 0.58, "final-state_part_in_r²SCAN_eV": -0.08}], "in_r²SCAN": {"bader_charge_without_and_with_the_hole_e": [0.74, 0.28], "correction_for_the_hole's_images_already_included_eV": 0.0}}], "agreement_of_the_functionals": {"shifts_whose_sign_they_agree_on": 5, "shifts_whose_sign_they_disagree_on": 0, "other_shifts_within_0.1_eV_of_zero_in_one_or_more": 2, "their_mean_span": "0.13 eV, or 19% of the shifts' mean size"}, "clean_face's_top_atoms'_binding_energies_in_r²SCAN_eV": ["O bonded to 3 Mo, 0.0 Å deep: 530.12", "Mo bonded to 2 O and 10 Mo, 1.1 Å deep: 228.29", "Mo bonded to O and 10 Mo, 1.2 Å deep: 228.05", "Mo bonded to 14 Mo, 3.4 Å deep: 228.01"], "structure": {"about": "In Å, with z along the outward normal. The atoms with lines are numbered, and the rest of the species and the slab's nearest atoms follow.", "cell_ang": [[10.891, 0.0, 0.0], [-3.63, 10.268, 0.0], [0.0, 0.0, 24.0]], "atoms": ["O1 0.00 0.00 0.00", "C2 0.30 0.37 1.17", "O3 1.51 0.69 1.47", "C4 -0.07 0.48 3.63", "C5 -0.74 0.51 2.26", "Mo6 1.14 -0.26 -1.89", "Mo7 -1.46 -0.29 -1.88", "C -1.39 1.89 2.02", "C -1.79 -0.60 2.15", "H -1.93 1.91 1.08", "H -0.64 2.69 2.03", "H -2.10 2.07 2.83", "H -2.51 -0.47 2.95", "H -2.32 -0.56 1.20", "H -1.34 -1.58 2.25", "H 0.65 1.30 3.75", "H -0.84 0.59 4.40", "H 0.45 -0.46 3.80", "H 2.10 0.68 0.61", "O 2.65 0.65 -0.72", "O -2.91 0.64 -0.80", "O -2.00 -1.97 -0.80", "Mo 2.04 -2.75 -1.98", "Mo -2.38 2.26 -1.93", "Mo 0.32 -1.54 -4.17", "Mo -0.57 -2.89 -1.93", "Mo 2.15 1.01 -4.12", "Mo -2.39 -1.56 -4.13", "Mo -0.58 1.00 -4.16", "Mo 0.23 2.41 -2.02", "Mo 4.00 -0.31 -1.92", "Mo -4.32 -0.19 -1.99", "O 1.66 3.18 -0.79", "O -3.80 3.20 -0.80", "O 3.48 -1.93 -0.78", "Mo 3.08 2.26 -1.93", "Mo -3.41 -2.77 -2.00", "Mo -3.29 1.00 -4.13", "Mo 3.04 -1.54 -4.12"]}, "run_times": ["the ground state of a slab in VASP, in PBEsol and then RPBE and then r²SCAN (89 atoms): 2,885 s on 16 vCPUs (AMD EPYC).", "a core hole of a slab in VASP, in PBEsol and then RPBE and then r²SCAN, 7 runs (89 atoms): 2,869 to 5,842 s each on 16 vCPUs (AMD EPYC, Intel Xeon)."]}